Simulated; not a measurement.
{"formula": "Ni3Cu2Al2", "space_group": "C2/m", "property": "orbital make-up of the electronic states", "method": {"name": "r²SCAN, with Löwdin's projections of the states", "program": "our DFT code", "known_error": "In our tests on 61 crystals, our DFT code and VASP agreed within 0.05 eV on a centre and 1 point on a share nine times in ten, but another choice of orbitals often changes a share by 10 to 60% of itself, and typically moves a centre by 0.1 eV, or by 0.3 for an early metal's d and 0.7 for a metal's p."}, "notes": ["Our DFT code projects the states on free atoms' orbitals, made orthogonal by Löwdin's method, and our own script averages over energy, so counts and shares are approximate.", "A shell's centre is the mean energy of the middle 80% of its filled states, over all its element's atoms, and its marks are the means around their 10% and 90% points. Its count includes its share of the bonds, so a formally empty shell has one too.", "Energies are from the Fermi level, and states are counted down to −12 eV, or −17 for Al 3p. A shell may have gaps between its marks, so its centre is a mean and needn't be a level. Weight in a distant band can pull a mark far out, and the centre too.", "Densities of states are of both spins, and are converged to about 5%, except beside narrow peaks and in dips. Those at the Fermi level are averaged over about 0.1 eV, so beside a steep edge they take in its tail.", "The rest of the states lies in shells that aren't named, such as most elements' outer s, or in no orbital, as between the atoms. Most metals' empty p shells aren't projected on, so their neighbours' counts and shares take in part of that weight."], "values": {"filled_shells": {"Ni 3d": {"electrons_per_atom": 8.9, "centre_eV": -1.83, "lower_mark_eV": -3.7, "upper_mark_eV": -0.6}, "Cu 3d": {"electrons_per_atom": 9.7, "centre_eV": -3.45, "lower_mark_eV": -4.7, "upper_mark_eV": -2.0}, "Al 3p": {"electrons_per_atom": 2.6, "centre_eV": -4.14, "lower_mark_eV": -7.5, "upper_mark_eV": -1.0}}, "states_at_the_fermi_level_per_eV_per_atom": 0.49, "mean_states_per_eV_per_atom_in_ranges_from_the_fermi_level": {"−1.5 to 0 eV": 1.38, "−0.3 to 0 eV": 0.7, "0 to 0.3 eV": 0.42, "0 to 1.5 eV": 0.33}, "shares_at_the_fermi_level_percent": {"Ni 3d": 59, "Al 3p": 17, "Cu 3d": 5, "the rest": 18}, "states_at_the_fermi_level_per_eV_per_atom_of_its_element": {"Ni 3d": 0.68, "Cu 3d": 0.093, "Al 3p": 0.28}}, "structure": {"cell": {"a": 7.833, "b": 3.607, "c": 5.811, "beta": 99.26}, "sites": [["Ni", "2a", 0, 0, 0], ["Ni", "4i", 0.2827, 0, 0.8534], ["Cu", "4i", 0.1406, 0, 0.4227], ["Al", "4i", 0.4225, 0, 0.2588]], "relaxed_in": "r²SCAN", "starting_structure": "a calculated one from the Alexandria database"}, "ground_state": {"method": "r²SCAN", "program": "our DFT code", "energy_above_hull_meV_per_atom": 94, "magnetic_order": "none"}, "notes_on_the_results": {"notes": ["Within 1.5 eV of the Fermi level the density of states, per eV and atom and averaged over about 0.1 eV, is highest (1.99) at −1.20 eV. Within 1.5 eV of the Fermi level it is lowest (0.28) at the upper end of that range."]}, "run_times": {"this_property": ["Our DFT code, r²SCAN single point with density of states (7 atoms, 726 k-points, 4,800-point k-mesh for the density of states): 18 s on 16 vCPUs (AMD EPYC)."]}}